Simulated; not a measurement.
{"formula": "Co4NiPt", "space_group": "Pmmm", "property": "relaxed structure and formation energy", "method": {"name": "r²SCAN", "program": "dft", "known_error": "On magnetic metals in our tests, it missed measured formation enthalpies by 0.08 eV per atom and volumes by 2% on average. Its competing phases and elements may have used any of our builds. Put on one zero, their energies agreed within 0.13 meV per atom in nine of ten, but about one magnetic run in fifty ended in another state."}, "notes": ["A learned potential took the relaxation's first steps, and DFT finished it. No distortion of lower symmetry was looked for, except any that an order of spins or orbitals brings, so the crystal may be unstable against one.", "The values with spin–orbit coupling rest on a further run, with no atom moved and the spins started along c. All the others leave it out.", "The hull is built from a list of measured and predicted phases of these elements, in the same method. Most of those were relaxed by a learned potential and then loosely by DFT, which in a few left the potential's cell as it was.", "In our tests the cohesive energies of 22 transition metals missed by 0.4 eV per atom on average, and a compound carries its elements' errors in proportion.", "The states at the Fermi level are averaged over about 0.1 eV.", "A label such as Co1 counts that element's sites, in the structure's order.", "The formation energy is relative to ferromagnetic fcc Co (lower in r²SCAN than its usual form), ferromagnetic fcc Ni and fcc Pt.", "Our list of phases has no other structure of this formula, so none was compared.", "r²SCAN puts the magnetic metals Cr, Fe and Co too low in energy beside many of their compounds, so one that has been made can seem unstable, most of all where that element is among its competing phases. In our tests, the formation energies of CoSb, Co₂P, Zr₂Co, HfCo₂, FeGe, FeSi and Cr₃Si lay about 0.1 to 0.2 eV per atom above measured ones, but those of Pt's alloys with Cr or Fe (CrPt₃, FePt, FePt₃ and Fe₃Pt) lay about as far below.", "r²SCAN can give a metal moments that are too large, or that the real one lacks, and can choose the wrong order."], "structure": {"cell": {"a": 2.576, "b": 3.504, "c": 7.73}, "sites": [["Co", "2q", 0, 0, 0.3124], ["Co", "2t", 0.5, 0.5, 0.1589], ["Ni", "1a", 0, 0, 0], ["Pt", "1h", 0.5, 0.5, 0.5]], "relaxed_in": "r²SCAN", "before_relaxation": {"source": "a calculated one from the Alexandria database", "space_group": "Pmmm", "cell": {"a": 2.589, "b": 3.541, "c": 7.764}, "sites": [["Co", "2q", 0, 0, 0.3138], ["Co", "2t", 0.5, 0.5, 0.1594], ["Ni", "1a", 0, 0, 0], ["Pt", "1h", 0.5, 0.5, 0.5]]}}, "values": {"formation_energy_eV_per_atom": -0.002, "energy_above_hull_meV_per_atom": 84, "cohesive_energy_eV_per_atom": 4.88, "band_gap_eV": 0.0, "states_at_fermi_level_per_eV_per_atom": 0.94, "unenhanced_sommerfeld_coefficient_mJ_per_K2_per_mol_of_atoms": 2.22, "density_g_per_cm3": 11.65, "volume_Å3_per_atom": 11.63, "magnetic_order": "ferromagnetic", "kind_of_order_is_decided_in_this_method": true, "net_moment_μB_per_formula_unit": 8.77, "formation_energy_with_spin_orbit_eV_per_atom": 0.0, "band_gap_with_spin_orbit_eV": 0.0, "states_at_fermi_level_with_spin_orbit_per_eV_per_atom": 0.94, "dimensions_of_bonding": 3, "is_polar": false, "nearest_neighbours_Å": {"Co–Ni": 2.41, "Co–Co": 2.46, "Pt–Pt": 2.58}, "neighbours": {"Co1": "1 Ni at 2.41 Å, 7 Co (4 at 2.48, 2 at 2.58 and 1 at 2.90 Å) and 4 Pt at 2.61 Å [cuboctahedron]", "Co2": "7 Co (1 at 2.46, 4 at 2.48 and 2 at 2.58 Å), 4 Ni at 2.50 Å and 1 Pt at 2.64 Å [cuboctahedron]", "Ni": "10 Co (2 at 2.41 and 8 at 2.50 Å) and 2 Ni at 2.58 Å [cuboctahedron]", "Pt": "2 Pt at 2.58 Å and 10 Co (8 at 2.61 and 2 at 2.64 Å) [cuboctahedron]"}, "lowest_mixture_of_other_formulas": [{"formula": "Co3Pt", "space_group": "P6_3/mmc", "share_of_atoms": 0.667, "formation_energy_eV_per_atom": -0.117, "structure_is_from": "the Materials Project"}, {"formula": "CoNi", "space_group": "Pmma", "share_of_atoms": 0.333, "formation_energy_eV_per_atom": -0.024, "structure_is_from": "our own calculations"}], "energy_above_that_mixture_meV_per_atom": 84}, "run_times": {"relaxation_and_ground_state": ["The learned potential PET-OMat, first guess at the structure, which DFT may not use (6 atoms): 11 s on 4 vCPUs (AMD EPYC).", "r²SCAN single point, 13 runs (6 atoms): from 11 s (140 k-points, spin-polarised) to 50 s (1,300 k-points, spin-polarised) on 4 vCPUs (AMD EPYC), summing to 5.7 min.", "r²SCAN single point, 28 runs (12 atoms, spin-polarised): from 10 s (320 k-points, light settings) to 26 s (616 k-points) on 16 vCPUs (AMD EPYC), summing to 7.7 min.", "r²SCAN relaxation, 4 runs (spin-polarised): from 14 s (6 atoms, 528 k-points, 6 steps) to 60 s (12 atoms, 288 k-points, 10 steps) on 16 vCPUs (AMD EPYC), summing to 2.1 min.", "r²SCAN single point with band energies (6 atoms, 1,232 k-points, bands at 489 k-points, spin-polarised): 21 s on 16 vCPUs (AMD EPYC).", "r²SCAN single point with density of states (6 atoms, 256 k-points, 2,048-point k-mesh for the density of states, spin-polarised): 15 s on 16 vCPUs (AMD EPYC).", "r²SCAN+SOC single point with density of states (6 atoms, 256 k-points, 2,048-point k-mesh for the density of states): 37 s on 16 vCPUs (AMD EPYC).", "Together these used 3.3 vCPU-hours."]}}